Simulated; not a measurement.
{"formula": "BaGeS2", "space_group": "P2_1/c", "property": "Seebeck coefficient against doping and temperature", "of": {"carriers": "holes"}, "method": {"name": "Boltzmann equation at a constant relaxation time, on HSE06's bands with spin–orbit coupling, as our own script fitted them to its levels and r²SCAN's", "program": "The DFT code and BoltzTraP2 26.3.1", "known_error": "In our only tests with gaps over 1 eV in r²SCAN, on three oxides and TiCoSb, whose gaps reach 2.2 eV, it fell short of all 14 measured coefficients, typically by a third. Our checks add no k-points between the lines that a note describes, so a value can occasionally be off by several times what they show, above all where many bands cross near an edge, as in a supercell."}, "notes": ["Each mass is that of one parabolic band with as many holes and the same conductivity or Seebeck coefficient.", "The values without an axis are for grains of all orientations side by side. In so low a symmetry the axes are the conductivity's principal ones, which are found anew at each doping and temperature.", "While one sign of carrier conducts, the coefficient depends on how the relaxation time changes with energy, and not on its length. The second set of values has scattering in proportion to the density of states, which in doped crystals missed measurements by more, nearly always falling short, and sometimes had the wrong sign.", "The highest power factor is sought among the dopings of 10¹⁷ to 10²¹ per cm³ that give the coefficient the carriers' own sign, and leave the Fermi level within 0.5 eV of the gap.", "Doping only moves the Fermi level in the static crystal's bands, which is crude at 10²¹ per cm³. Phonon drag and polarons are left out, and whether the crystal can be so doped or so heated isn't calculated.", "The remaining notes are on the crystal's structure and ground state.", "The gap in r²SCAN+rVV10 is typically 20 to 30% too narrow, by our tests."], "structure": {"cell": {"a": 5.904, "b": 11.855, "c": 6.196, "beta": 98.94}, "sites": [["Ba", "4e", 0.0835, 0.1156, 0.2594], ["Ge", "4e", 0.4335, 0.6381, 0.6931], ["S", "4e", 0.172, 0.124, 0.7716], ["S", "4e", 0.3894, 0.6706, 0.0699]], "relaxed_in": "r²SCAN+rVV10", "starting_structure": "a calculated one from the Open Quantum Materials Database"}, "values": {"net_doping_per_cm3": [1e+18, 1e+19, 1e+20, 1e+21], "seebeck_coefficient_microvolt_per_K": {"300 K": [545, 347, 160, 37], "600 K": [630, 432, 238, 83], "900 K": [689, 491, 295, 123]}, "seebeck_coefficient_with_scattering_by_density_of_states_microvolt_per_K": {"300 K": [507, 310, 123, -22], "600 K": [578, 380, 184, 6], "900 K": [627, 429, 232, 46]}, "seebeck_coefficient_by_axis_microvolt_per_K": {"best conducting": {"300 K": [538, 341, 157, 30], "600 K": [626, 428, 234, 74], "900 K": [682, 484, 289, 114]}, "second": {"300 K": [538, 340, 150, null], "600 K": [618, 420, 227, null], "900 K": [684, 486, 291, 128]}, "third": {"300 K": [570, 372, 180, 33], "600 K": [652, 454, 258, 85], "900 K": [704, 505, 309, 128]}}, "conductivity_over_relaxation_time_1e18_per_ohm_m_s": {"300 K": [0.02, 0.2, 1.9, 13], "600 K": [0.017, 0.17, 1.6, 11], "900 K": [0.012, 0.12, 1.2, 8.4]}, "conductivity_over_relaxation_time_by_axis_1e18_per_ohm_m_s": {"best conducting": {"300 K": [0.024, 0.24, 2.4, 15], "600 K": [0.02, 0.2, 1.9, 12], "900 K": [0.014, 0.14, 1.4, 9.4]}, "second": {"300 K": [0.023, 0.22, 2.1, null], "600 K": [0.018, 0.17, 1.6, null], "900 K": [0.012, 0.12, 1.2, 8.1]}, "third": {"300 K": [0.012, 0.13, 1.4, 11], "600 K": [0.013, 0.13, 1.3, 9.8], "900 K": [0.01, 0.1, 1.0, 7.8]}}, "fermi_level_below_the_valence_band_top_eV": {"300 K": [-0.1, -0.04, 0.03, 0.2], "600 K": [-0.26, -0.14, -0.01, 0.17], "900 K": [-0.45, -0.28, -0.09, 0.13]}, "conductivity_mass_in_electron_masses": {"300 K": [1.4, 1.4, 1.4, 2.2], "600 K": [1.7, 1.7, 1.7, 2.6], "900 K": [2.3, 2.3, 2.4, 3.3]}, "seebeck_mass_in_electron_masses": {"300 K": [1.5, 1.5, 1.4, 1.2], "600 K": [1.4, 1.4, 1.4, 1.4], "900 K": [1.5, 1.5, 1.5, 1.6]}, "highest_power_factor_over_relaxation_time_1e10_W_per_m_K2_s": {"300 K": 5.0, "600 K": 11, "900 K": 14}, "doping_at_that_power_factor_per_cm3": {"300 K": 1e+20, "600 K": 3e+20, "900 K": 5e+20}, "seebeck_coefficient_at_that_power_factor_microvolt_per_K": {"300 K": 146, "600 K": 164, "900 K": 175}, "gap_of_these_bands_eV": 2.61}, "ground_state": {"method": "r²SCAN+rVV10", "program": "dft", "energy_above_hull_meV_per_atom": 101, "magnetic_order": "none"}, "notes_on_the_results": {"notes": ["The bands are r²SCAN's, corrected by a fit to HSE06's own levels at 37 k-points. Near the edges the fit misses a point that is left out of it by about 3 meV, on average.", "The bands have a gap of 2.61 eV, against a gap of 2.19 eV in r²SCAN with spin–orbit coupling.", "Within 0.3 eV of their top, the valence bands have maxima at the zone-boundary point k = (0.5, 0, 0) (one valley), at a point near k = (0.3, 0, 0.18) (2 valleys, 0.27 eV lower) and at a point near k = (0.48, 0, −0.3) (2 valleys, 0.27 eV lower). Here k is in the reciprocal axes of the conventional cell. Valleys with a barrier of under 15 meV between them count as one. Where two bands cross, the interpolation can make the crossing look like a valley.", "The sums count the calculated bands' states within 1.2 eV of the band edges, with BoltzTraP2's limit on the Fermi function's argument (fd._FD_XMAX) set to 60. For the second set, our script finds the mean squared velocity at each energy in bins of 0.005 meV, on up to eight randomly shifted k-meshes.", "BoltzTraP2 interpolated the bands from 954 k-points that symmetry leaves distinct, and misses further points near the edges by about 1 meV. The crystal's lattice planes lie up to 11.9 Å apart, so each k-point near a band edge was put on a line of 16 across the zone, at right angles to those planes. As a check, the sums were repeated with lines of half as many, and with a Fourier series that is smoother from one line to the next, each time with other random shifts. That changes the given tables of Seebeck coefficients and conductivities by 5% or less, with a coefficient's size taken as at least 86 μV/K and at most 500. Any that it changes by over 5%, or doesn't give, is null, as is an axis's coefficient wherever its conductivity is. So is any mass or power factor that rests on one, or itself changes by over 10%, or whose best doping isn't settled."]}, "run_times": {"this_property": ["r²SCAN single point (16 atoms, 24 k-points): 15 s on 4 vCPUs (AMD EPYC).", "r²SCAN single point (16 atoms, 84 k-points): 10 s on 16 vCPUs (AMD EPYC).", "r²SCAN single point with band energies (16 atoms, 24 k-points, bands at 77 k-points): 16 s on 16 vCPUs (Intel Xeon).", "r²SCAN single point with band energies (16 atoms, 24 k-points, bands at 11 k-points): 16 s on 4 vCPUs (AMD EPYC).", "r²SCAN+SOC single point with band energies, 5 runs (16 atoms, 24 k-points): from 26 s (bands at 7 k-points) to 2.0 min (bands at 71 k-points) on 16 vCPUs (Intel Xeon), summing to 5.7 min.", "Gaussian-process model of a hybrid's correction to the bands, 3 runs: 1 s each on 4 vCPUs (AMD EPYC), summing to 3 s.", "HSE06+SOC single point with band energies, 3 runs (16 atoms, 12 k-points, light settings): from 71 s (bands at 9 k-points) to 2.1 min (bands at 12 k-points) on 32 vCPUs (Intel Xeon), summing to 5.3 min.", "r²SCAN+SOC single point with band energies, 8 runs (16 atoms, 24 k-points): from 65 s (bands at 95 k-points) to 4.1 min (bands at 96 k-points) on 16 vCPUs (Intel Xeon), summing to 17 min.", "BoltzTraP2, band interpolation and Boltzmann transport, 3 runs (16 atoms, 13 bands): from 10 s (513 irreducible k-points) to 19 s (954 irreducible k-points) on 4 vCPUs (AMD EPYC), summing to 45 s.", "BoltzTraP2, band interpolation and search for valleys (16 atoms, 13 bands, 195 irreducible k-points): 3 s on 4 vCPUs (AMD EPYC).", "Together these used 9.0 vCPU-hours."]}}